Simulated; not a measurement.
{"series": "Fluorite oxides with 4 In on cation sites and 2 anion vacancies, in a cell of 32 formula units, stress-free", "what_changes": "the host", "about": "These values are gathered from the members' own records, and the series may have further members that aren't given here. A pair of members is compared in the methods that have both. The methods disagree on it if two put it in opposite orders, each by more than any stated margin, and it's otherwise too close to tell if one is within that margin. Signs are counted likewise. A percentage is null where the mean size is within the margin. Agreement between methods doesn't show that they're right.", "quantities": [{"quantity": "the monoclinic (P2₁/c) phase's energy over the polar phase's, in meV per formula unit", "methods_and_checks": ["DFT, from structures that the learned potential PET-MAD proposed. Each semilocal functional has its own relaxations, and any other method is a single point on those of r²SCAN+rVV10. The nearest checks against measurements follow, for r²SCAN+rVV10. The tetragonal phase's energy over the monoclinic's at 0 K, against the heats of that change in hot HfO2 and ZrO2: 28% too high on 2 values (mark 30%); the change is 98% off. This missed our marks. Whether the dopants with which one lab found a high remanent polarisation (Y, La, Sr, Ba, Nd, Sm and Er) favour polar over monoclinic HfO2, at 6.25%, more than those with a low one (Al, Ga, In, Mg, Co and Ni): 42 of 42 pairs go the right way. This met our marks. The order within either group wasn't tested. Which way HfO2's phases move with more Y, Sr, Ba, Mg or Ce, against experiment: 5 of 6 go the right way. This met our marks. The wrong one is Mg's."], "members": [{"member": "Hf0.5Zr0.5O2", "r²SCAN": -47.3, "PBEsol": -46.2, "LDA": -31.9, "HSE06": -60.2}, {"member": "HfO2", "r²SCAN": -54.9, "PBEsol": -52.0, "LDA": -40.5, "HSE06": -65.0}, {"member": "ZrO2", "r²SCAN": -46.6, "PBEsol": -46.8, "LDA": -32.8, "HSE06": -61.4}]}, {"quantity": "the tetragonal (P4₂/nmc) phase's energy over the polar phase's, in meV per formula unit", "methods_and_checks": ["DFT, from structures that the learned potential PET-MAD proposed. Each semilocal functional has its own relaxations, and any other method is a single point on those of r²SCAN+rVV10. The nearest checks against measurements follow, for r²SCAN+rVV10. The tetragonal phase's energy over the monoclinic's at 0 K, against the heats of that change in hot HfO2 and ZrO2: 28% too high on 2 values (mark 30%); the change is 98% off. This missed our marks. Whether the dopants with which one lab found a high remanent polarisation (Y, La, Sr, Ba, Nd, Sm and Er) favour polar over monoclinic HfO2, at 6.25%, more than those with a low one (Al, Ga, In, Mg, Co and Ni): 42 of 42 pairs go the right way. This met our marks. The order within either group wasn't tested. Which way HfO2's phases move with more Y, Sr, Ba, Mg or Ce, against experiment: 5 of 6 go the right way. This met our marks. The wrong one is Mg's."], "members": [{"member": "Hf0.5Zr0.5O2", "note": "A cell that was begun as the Pbcn phase ended nearest to the tetragonal one, 8.8 meV per formula unit lower in r²SCAN+rVV10, and isn't counted. Its own record lists a doubt. Of the Hf and Zr that could have eight bonds in the tetragonal cell, fewer keep them in r²SCAN (43%) than in r²SCAN+rVV10 (95%). So that cell has distorted there, and part of the difference between the functionals is one of structure.", "PBEsol": 8.4, "LDA": -2.1, "HSE06": 12.2}, {"member": "HfO2", "note": "Its own record lists a doubt. The cell that is listed as tetragonal is so only on average. It has distorted with the cell's own period, and only 48% of the Hf and Zr that could have eight bonds keep them. An undistorted tetragonal phase would lie higher.", "r²SCAN": 13.1, "PBEsol": 9.5, "LDA": 1.4, "HSE06": 12.2}, {"member": "ZrO2", "r²SCAN": -3.5, "PBEsol": -8.7, "LDA": -25.7, "HSE06": -1.6}]}, {"quantity": "the polar phase's gap, in eV", "methods_and_checks": ["DFT, from structures that the learned potential PET-MAD proposed. Each semilocal functional has its own relaxations, and any other method is a single point on those of r²SCAN+rVV10. The gap counts a defect's level. The nearest checks against measurements follow. The HSE06 gap, against a film of Hf0.5Zr0.5O2: 6% too high on 1 value (mark 10%). This met our marks."], "members": [{"member": "Hf0.5Zr0.5O2", "r²SCAN+rVV10": 3.67, "r²SCAN": 3.7, "PBEsol": 3.16, "LDA": 3.45, "HSE06": 4.76}, {"member": "HfO2", "r²SCAN+rVV10": 3.87, "r²SCAN": 3.92, "PBEsol": 3.31, "LDA": 3.35, "HSE06": 4.96}, {"member": "ZrO2", "r²SCAN+rVV10": 3.86, "r²SCAN": 3.9, "PBEsol": 3.33, "LDA": 3.35, "HSE06": 4.93}], "agreement": {"margin": 0.03, "all methods": {"on_each_member's_sign": {"agree": 3, "disagree": 0}, "on_each_pair's_order": {"agree": 0, "disagree": 2, "too_close_to_tell": 1}}, "r²SCAN against r²SCAN+rVV10": {"on_each_member's_sign": {"agree": 3, "disagree": 0}, "on_each_pair's_order": {"agree": 2, "disagree": 0, "too_close_to_tell": 1}, "mean_difference": 0.04, "mean_absolute_difference_as_percent_of_the_mean_size": 1.1, "mean_absolute_difference_in_changes_between_members_as_percent_of_their_mean_size": 10.0}, "PBEsol against r²SCAN+rVV10": {"on_each_member's_sign": {"agree": 3, "disagree": 0}, "on_each_pair's_order": {"agree": 2, "disagree": 0, "too_close_to_tell": 1}, "mean_difference": -0.533, "mean_absolute_difference_as_percent_of_the_mean_size": 14.0, "mean_absolute_difference_in_changes_between_members_as_percent_of_their_mean_size": 25.0}, "LDA against r²SCAN+rVV10": {"on_each_member's_sign": {"agree": 3, "disagree": 0}, "on_each_pair's_order": {"agree": 0, "disagree": 2, "too_close_to_tell": 1}, "mean_difference": -0.417, "mean_absolute_difference_as_percent_of_the_mean_size": 11.0, "mean_absolute_difference_in_changes_between_members_as_percent_of_their_mean_size": 150.0}, "HSE06 against r²SCAN+rVV10": {"on_each_member's_sign": {"agree": 3, "disagree": 0}, "on_each_pair's_order": {"agree": 2, "disagree": 0, "too_close_to_tell": 1}, "mean_difference": 1.08, "mean_absolute_difference_as_percent_of_the_mean_size": 28.5, "mean_absolute_difference_in_changes_between_members_as_percent_of_their_mean_size": 10.0}}}, {"quantity": "the barrier to uniform reversal by the tetragonal structure, in meV per formula unit", "methods_and_checks": ["DFT, from structures that the learned potential PET-MAD proposed. Each semilocal functional has its own relaxations, and any other method is a single point on those of r²SCAN+rVV10. A barrier is its top over the starting state, so it leaves out the larger climb from any lower structure on the way. Barriers have no measured values. The nearest checks against measurements follow, for r²SCAN+rVV10. The steepest slope of a uniform reversal's energy against its polarisation, on the route where it's least, against the coercive fields along c of (111) HfO2 films with Ce, Y or Zr: 7.7 times as large on 5 values (mark 50%). This missed our marks. Films switch by nuclei and moving walls."], "members": [{"member": "Hf0.5Zr0.5O2", "r²SCAN+rVV10": 30.1, "r²SCAN": 30.6, "PBEsol": 27.6, "LDA": 25.6, "HSE06": 29.4}, {"member": "HfO2", "r²SCAN+rVV10": 65.2, "r²SCAN": 66.3, "PBEsol": 61.5, "LDA": 60.0, "HSE06": 62.7}, {"member": "ZrO2", "note": "Its own record lists a doubt. In LDA, the reversed state of the route by the tetragonal structure relaxed to a structure nearer to the tetragonal phase.", "r²SCAN+rVV10": 28.8, "r²SCAN": 28.6, "PBEsol": 30.7, "HSE06": 29.4}], "agreement": {"margin": 2.0, "all methods": {"on_each_member's_sign": {"agree": 3, "disagree": 0}, "on_each_pair's_order": {"agree": 2, "disagree": 0, "too_close_to_tell": 1}}, "r²SCAN against r²SCAN+rVV10": {"on_each_member's_sign": {"agree": 3, "disagree": 0}, "on_each_pair's_order": {"agree": 2, "disagree": 0, "too_close_to_tell": 1}, "mean_difference": 0.467, "mean_absolute_difference_as_percent_of_the_mean_size": 1.5, "mean_absolute_difference_in_changes_between_members_as_percent_of_their_mean_size": 3.6}, "PBEsol against r²SCAN+rVV10": {"on_each_member's_sign": {"agree": 3, "disagree": 0}, "on_each_pair's_order": {"agree": 2, "disagree": 0, "too_close_to_tell": 1}, "mean_difference": -1.43, "mean_absolute_difference_as_percent_of_the_mean_size": 6.5, "mean_absolute_difference_in_changes_between_members_as_percent_of_their_mean_size": 15.4}, "HSE06 against r²SCAN+rVV10": {"on_each_member's_sign": {"agree": 3, "disagree": 0}, "on_each_pair's_order": {"agree": 2, "disagree": 0, "too_close_to_tell": 1}, "mean_difference": -0.867, "mean_absolute_difference_as_percent_of_the_mean_size": 3.1, "mean_absolute_difference_in_changes_between_members_as_percent_of_their_mean_size": 8.5}, "LDA against r²SCAN+rVV10": {"on_each_member's_sign": {"agree": 2, "disagree": 0}, "on_each_pair's_order": {"agree": 1, "disagree": 0}, "mean_difference": -4.85, "mean_absolute_difference_as_percent_of_the_mean_size": 10.2, "mean_absolute_difference_in_changes_between_members_as_percent_of_their_mean_size": 2.0}}}, {"quantity": "the barrier to uniform reversal across the cation planes, in meV per formula unit", "methods_and_checks": ["DFT, from structures that the learned potential PET-MAD proposed. Each semilocal functional has its own relaxations, and any other method is a single point on those of r²SCAN+rVV10. A barrier is its top over the starting state, so it leaves out the larger climb from any lower structure on the way. Barriers have no measured values. The nearest checks against measurements follow, for r²SCAN+rVV10. The steepest slope of a uniform reversal's energy against its polarisation, on the route where it's least, against the coercive fields along c of (111) HfO2 films with Ce, Y or Zr: 7.7 times as large on 5 values (mark 50%). This missed our marks. Films switch by nuclei and moving walls."], "members": [{"member": "Hf0.5Zr0.5O2", "r²SCAN+rVV10": 175.4, "r²SCAN": 182.0, "PBEsol": 172.0, "LDA": 175.3, "HSE06": 197.9}, {"member": "HfO2", "r²SCAN+rVV10": 158.1, "r²SCAN": 166.5, "PBEsol": 154.1, "LDA": 154.4, "HSE06": 179.5}, {"member": "ZrO2", "r²SCAN+rVV10": 132.0, "r²SCAN": 140.5, "PBEsol": 131.0, "LDA": 132.0, "HSE06": 155.8}], "agreement": {"margin": 2.0, "all methods": {"on_each_member's_sign": {"agree": 3, "disagree": 0}, "on_each_pair's_order": {"agree": 3, "disagree": 0}}, "r²SCAN against r²SCAN+rVV10": {"on_each_member's_sign": {"agree": 3, "disagree": 0}, "on_each_pair's_order": {"agree": 3, "disagree": 0}, "mean_difference": 7.83, "mean_absolute_difference_as_percent_of_the_mean_size": 5.0, "mean_absolute_difference_in_changes_between_members_as_percent_of_their_mean_size": 4.4}, "PBEsol against r²SCAN+rVV10": {"on_each_member's_sign": {"agree": 3, "disagree": 0}, "on_each_pair's_order": {"agree": 3, "disagree": 0}, "mean_difference": -2.8, "mean_absolute_difference_as_percent_of_the_mean_size": 1.8, "mean_absolute_difference_in_changes_between_members_as_percent_of_their_mean_size": 6.9}, "LDA against r²SCAN+rVV10": {"on_each_member's_sign": {"agree": 3, "disagree": 0}, "on_each_pair's_order": {"agree": 3, "disagree": 0}, "mean_difference": -1.27, "mean_absolute_difference_as_percent_of_the_mean_size": 0.8, "mean_absolute_difference_in_changes_between_members_as_percent_of_their_mean_size": 8.5}, "HSE06 against r²SCAN+rVV10": {"on_each_member's_sign": {"agree": 3, "disagree": 0}, "on_each_pair's_order": {"agree": 3, "disagree": 0}, "mean_difference": 22.6, "mean_absolute_difference_as_percent_of_the_mean_size": 14.5, "mean_absolute_difference_in_changes_between_members_as_percent_of_their_mean_size": 5.5}}}, {"quantity": "the barrier on the lowest free path found, in meV per formula unit", "methods_and_checks": ["DFT, from structures that the learned potential PET-MAD proposed. Each semilocal functional has its own relaxations, and any other method is a single point on those of r²SCAN+rVV10. A barrier is its top over the starting state, so it leaves out the larger climb from any lower structure on the way. On a free path the rows of atoms needn't reverse in step, so its barrier depends on the cell's size. The main method is r²SCAN+rVV10. The other methods have only the saddle that is highest in the main one. Barriers have no measured values. The nearest checks against measurements follow, for r²SCAN+rVV10. The steepest slope of a uniform reversal's energy against its polarisation, on the route where it's least, against the coercive fields along c of (111) HfO2 films with Ce, Y or Zr: 7.7 times as large on 5 values (mark 50%). This missed our marks. Films switch by nuclei and moving walls."], "members": [{"member": "Hf0.5Zr0.5O2", "r²SCAN+rVV10": 24.9, "r²SCAN": 25.4, "PBEsol": 22.0, "LDA": 19.5, "HSE06": 23.3}, {"member": "HfO2", "note": "Its own record lists a doubt. r²SCAN+rVV10 found no saddle near the free path's top, which was only relaxed across PET-MAD's path, and wasn't relaxed in other functionals. ", "HSE06": 41.9}, {"member": "ZrO2", "r²SCAN+rVV10": 26.9, "r²SCAN": 26.5, "PBEsol": 28.4, "LDA": 29.3, "HSE06": 27.7}]}, {"quantity": "the polarisation that reverses by the tetragonal structure, in μC/cm²", "methods_and_checks": ["DFT, from structures that the learned potential PET-MAD proposed. Each semilocal functional has its own relaxations, and any other method is a single point on those of r²SCAN+rVV10. The nearest checks against measurements follow, for r²SCAN+rVV10. The polarisation by the tetragonal route, against spontaneous ones inferred from Y-doped HfO2 films: 12% off on 3 values (mark 20%). This met our marks. That polarisation, against √3 times the remanent one of (111) HfO2 films with Ce, Y or Zr: 2.1 times as large on 5 values (mark 20%); the changes are 46% off; 2 of 2 go the right way. This missed our marks. A remanent value counts only the part of a film that is polar and switches."], "members": [{"member": "Hf0.5Zr0.5O2", "r²SCAN+rVV10": 42.4, "r²SCAN": 40.9, "PBEsol": 42.6, "LDA": 41.5}, {"member": "HfO2", "r²SCAN+rVV10": 42.8, "r²SCAN": 41.1, "PBEsol": 43.1, "LDA": 45.2}, {"member": "ZrO2", "note": "Its own record lists a doubt. In LDA, the reversed state of the route by the tetragonal structure relaxed to a structure nearer to the tetragonal phase.", "r²SCAN+rVV10": 40.4, "r²SCAN": 38.7, "PBEsol": 41.5}], "agreement": {"margin": 0.3, "all methods": {"on_each_member's_sign": {"agree": 3, "disagree": 0}, "on_each_pair's_order": {"agree": 2, "disagree": 0, "too_close_to_tell": 1}}, "r²SCAN against r²SCAN+rVV10": {"on_each_member's_sign": {"agree": 3, "disagree": 0}, "on_each_pair's_order": {"agree": 2, "disagree": 0, "too_close_to_tell": 1}, "mean_difference": -1.63, "mean_absolute_difference_as_percent_of_the_mean_size": 3.9, "mean_absolute_difference_in_changes_between_members_as_percent_of_their_mean_size": 8.3}, "PBEsol against r²SCAN+rVV10": {"on_each_member's_sign": {"agree": 3, "disagree": 0}, "on_each_pair's_order": {"agree": 3, "disagree": 0}, "mean_difference": 0.533, "mean_absolute_difference_as_percent_of_the_mean_size": 1.3, "mean_absolute_difference_in_changes_between_members_as_percent_of_their_mean_size": 37.5}, "LDA against r²SCAN+rVV10": {"on_each_member's_sign": {"agree": 2, "disagree": 0}, "on_each_pair's_order": {"agree": 1, "disagree": 0}, "mean_difference": 0.75, "mean_absolute_difference_as_percent_of_the_mean_size": 3.9, "mean_absolute_difference_in_changes_between_members_as_percent_of_their_mean_size": 825.0}}}, {"quantity": "the polarisation that reverses across the cation planes, in μC/cm²", "methods_and_checks": ["DFT, from structures that the learned potential PET-MAD proposed. Each semilocal functional has its own relaxations, and any other method is a single point on those of r²SCAN+rVV10. The nearest checks against measurements follow, for r²SCAN+rVV10. The polarisation by the tetragonal route, against spontaneous ones inferred from Y-doped HfO2 films: 12% off on 3 values (mark 20%). This met our marks. That polarisation, against √3 times the remanent one of (111) HfO2 films with Ce, Y or Zr: 2.1 times as large on 5 values (mark 20%); the changes are 46% off; 2 of 2 go the right way. This missed our marks. A remanent value counts only the part of a film that is polar and switches."], "members": [{"member": "Hf0.5Zr0.5O2", "r²SCAN+rVV10": 71.2, "r²SCAN": 71.9, "PBEsol": 71.0, "LDA": 74.8}, {"member": "HfO2", "r²SCAN+rVV10": 69.3, "r²SCAN": 70.1, "PBEsol": 68.9, "LDA": 69.0}, {"member": "ZrO2", "r²SCAN+rVV10": 68.8, "r²SCAN": 70.0, "PBEsol": 68.5, "LDA": 68.9}], "agreement": {"margin": 0.3, "all methods": {"on_each_member's_sign": {"agree": 3, "disagree": 0}, "on_each_pair's_order": {"agree": 2, "disagree": 0, "too_close_to_tell": 1}}, "r²SCAN against r²SCAN+rVV10": {"on_each_member's_sign": {"agree": 3, "disagree": 0}, "on_each_pair's_order": {"agree": 2, "disagree": 0, "too_close_to_tell": 1}, "mean_difference": 0.9, "mean_absolute_difference_as_percent_of_the_mean_size": 1.3, "mean_absolute_difference_in_changes_between_members_as_percent_of_their_mean_size": 20.8}, "PBEsol against r²SCAN+rVV10": {"on_each_member's_sign": {"agree": 3, "disagree": 0}, "on_each_pair's_order": {"agree": 3, "disagree": 0}, "mean_difference": -0.3, "mean_absolute_difference_as_percent_of_the_mean_size": 0.4, "mean_absolute_difference_in_changes_between_members_as_percent_of_their_mean_size": 8.3}, "LDA against r²SCAN+rVV10": {"on_each_member's_sign": {"agree": 3, "disagree": 0}, "on_each_pair's_order": {"agree": 2, "disagree": 0, "too_close_to_tell": 1}, "mean_difference": 1.13, "mean_absolute_difference_as_percent_of_the_mean_size": 1.9, "mean_absolute_difference_in_changes_between_members_as_percent_of_their_mean_size": 162.5}}}]}